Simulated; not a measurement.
{"formula": "Sc2AgZn3", "space_group": "Fmmm", "property": "electric field gradients and quadrupole couplings", "method": {"name": "r²SCAN", "program": "dft", "known_error": "In our tests on 74 crystals, 83 quadrupole couplings of various elements lay typically 10% from the measured ones, and within 25% four times in five, though small ones can be far off."}, "notes": ["The gradients are for atoms at rest. Vzz is the tensor's principal value of largest size. A coupling is the size of eQVzz/h, for the isotope's tabulated quadrupole moment Q (Stone, IAEA, INDC(NDS)-0833, 2021). A site's number counts its element's sites in the structure's order."], "caution": "Some of these results are doubtful; see the notes after them.", "structure": {"cell": {"a": 6.28, "b": 8.813, "c": 15.274}, "sites": [["Sc", "8f", 0.25, 0.25, 0.25], ["Sc", "8g", 0.2491, 0, 0], ["Ag", "8i", 0, 0, 0.1669], ["Zn", "8i", 0, 0, 0.3366], ["Zn", "16m", 0, 0.2453, 0.4183]], "relaxed_in": "r²SCAN", "starting_structure": "a calculated one from the Alexandria database"}, "values": {"sites": {"Sc1": {"Vzz_1e21_V_per_m2": -1.35, "asymmetry": 0.37, "Vzz_axis": "along a (towards a neighbouring Sc)", "isotope": "45Sc", "quadrupole_coupling_size_MHz": 7.2, "highest_NQR_line_MHz": 1.52}, "Sc2": {"Vzz_1e21_V_per_m2": -1.8, "asymmetry": 0.2, "Vzz_axis": "along a (towards a neighbouring Sc)", "isotope": "45Sc", "quadrupole_coupling_size_MHz": 9.56, "highest_NQR_line_MHz": 2.04}, "Ag": {"Vzz_1e21_V_per_m2": 13.5, "asymmetry": 0.02}, "Zn1": {"Vzz_1e21_V_per_m2": 8.87, "asymmetry": 0.12, "isotope": "67Zn", "quadrupole_coupling_size_MHz": 26.2, "highest_NQR_line_MHz": 7.83}, "Zn2": {"Vzz_1e21_V_per_m2": 7.99, "asymmetry": 0.12, "isotope": "67Zn", "quadrupole_coupling_size_MHz": 23.6, "highest_NQR_line_MHz": 7.05}}}, "ground_state": {"method": "r²SCAN", "program": "dft", "energy_above_hull_meV_per_atom": 34, "magnetic_order": "none"}, "notes_on_the_results": {"notes": ["At Ag, Zn1 and Zn2, a coarser mesh of k-points may change the gradient by up to a quarter, or by 0.04 × 10²¹ V/m² where it is small."]}, "run_times": {"this_property": ["r²SCAN single point with electric field gradients, 2 runs (12 atoms): 14 s (504 k-points) and 22 s (1,008 k-points) on 16 vCPUs (AMD EPYC)."]}}